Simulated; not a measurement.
{"property": "adsorption energy", "adsorbate": "TiCl4", "adsorbate_name": "titanium tetrachloride", "adsorbate_formula": "Cl4Ti", "surface": "a free monolayer of h-BN", "series": ["Adsorption of compounds of Ti on a free monolayer of h-BN, changing the ligands", "Adsorption of the compounds MCl4 on a free monolayer of h-BN, changing the central atom M", "Adsorption of TiCl4 on layered materials, changing the material"], "definition": "The energy of the slab with one adsorbate, less those of the relaxed clean slab and the free adsorbate, so that a negative one means binding. It has no zero-point, thermal or spin–orbit term.", "method": "Plane-wave PAW DFT, with a dipole correction and Gaussian smearing of 0.01 eV, extrapolated to none. r²SCAN+rVV10 relaxed the slabs at a cutoff of 570 eV with the Γ point. rev-vdW-DF2, RPBE-D3, HSE06-D3 and ωB97M-V are self-consistent single points on those structures, at 510 eV (570 for ωB97M-V). D3 is the dftd3 library's, with zero damping for RPBE and Becke–Johnson damping for HSE06. The free adsorbate is in a box, at Γ. The DFT code's cutoffs are the middle of a smooth edge, and its single points have its search for lower electronic states. The slab's runs have no spin, and that with the adsorbate was tested for a magnetic state.", "slab": "The sheet has the bulk crystal's lattice, and one atom is held so that it can't drift. Its cell has 25 B and 25 N, and one adsorbate on one side, which is 0.74 per nm².", "search": "The learned potential PET-MAD with D3 and another learned potential proposed poses from 208 starts and 48 further moves. DFT took a few steps in 10 trials, and went on to relax 4. The search was for the whole molecule, and didn't look for its reactions, whose products may lie much lower. Starts were put in contact, so a barrier may lie between the gas and a structure here.", "known_errors": "Against 9 measured energies of hydrocarbons, N₂ and CO on graphite or graphene, r²SCAN+rVV10 passed our check. It missed them by 0.01 eV on average (3% of their mean), and changes between like cases by 0.02 eV (7%). The other methods' errors in the energies were 6% in rev-vdW-DF2 and 6% in RPBE-D3. None of those adsorbates had Cl or Ti, so this case counts as unchecked. In 76 adsorptions of molecules on silicon and, less often, its oxide and nitride, mostly weak ones, the mean differences from our values corrected to CCSD(T) were 8% (0.05 eV) for r²SCAN+rVV10, 10% for rev-vdW-DF2, 12% for ωB97M-V, 15% for RPBE-D3 and 17% for HSE06-D3. In 70 random cases, two searches that were at least as thorough as this one differed by over 0.05 eV in five (by up to 1.2 eV, or about 50%), and in a sixth only one of them found a minimum with the molecule whole. So a lower structure is missed in a few per cent or more. In 25 cases, 1.3 to 2 times the area moved the energy by 0.02 eV on average (1%), and 0.19 at most. In 27 cases on nine crystalline faces, a slab half as thick again moved it by 0.01 eV on average (1%) and 0.08 at most, but on rutile TiO₂(110) the thickness moved it by up to 0.3 eV (12%).", "adsorption_energy_eV": {"r²SCAN+rVV10": -0.39, "rev-vdW-DF2": -0.36, "RPBE-D3": -0.38, "HSE06-D3": -0.49, "ωB97M-V": -0.45}, "agreement": "The 5 functionals agree on the sign. They span 0.13 eV, or 33% of r²SCAN+rVV10's value.", "in_r²SCAN+rVV10": {"geometry": {"about": "A bond here is a distance within 0.4 Å of the sum of two covalent radii, or 0.3 Å with H.", "binding": "No atom of it is within bonding distance of the surface, and it has no ordinary hydrogen bond.", "pair_that_comes_nearest_to_a_bond_ang": {"adsorbate Cl to surface B": 3.43}, "height_of_its_lowest_Cl_over_the_outermost_B_and_N_ang": 3.32, "its_most_changed_bonds_free_and_adsorbed_ang": {"Ti–Cl": [[2.172, 2.174], [2.172, 2.174], [2.172, 2.174], [2.172, 2.172]]}, "largest_move_in_the_slab_but_for_H_ang": {"N": 0.04}, "shortest_distance_to_its_periodic_images_ang": 8.94}, "parts_of_the_energy_eV": {"straining_the_slab": 0.0, "straining_the_adsorbate": 0.0, "joining_the_two_in_those_shapes": -0.39}, "rVV10's_term_within_the_whole_eV": -0.26, "bader_charges_e": {"net_on_the_adsorbate's_atoms": -0.01}, "dipole_of_the_free_adsorbate_debye": 0.0, "shift_of_the_vacuum_level_on_adsorption_eV": 0.03, "vibrations": {"about": "Harmonic and unscaled. The slab is fixed. Modes against the surface are rough, and those under 100 cm⁻¹ aren't listed.", "free_per_cm": [505, 502, 502, 384, 133, 133, 133, 113, 113], "adsorbed_per_cm": [502, 498, 498, 383, 136, 136, 133, 116, 116], "change_of_zero_point_energy_on_adsorption_eV": 0.01}, "structure": {"about": "In Å, from the slab's nearest atom, with z along the outward normal.", "cell_ang": [[12.503, 0.0, 0.0], [-6.251, 10.828, 0.0], [0.0, 0.0, 21.0]], "adsorbate": ["Ti -2.44 1.49 4.03", "Cl -2.41 3.54 3.32", "Cl -2.44 1.50 6.20", "Cl -0.67 0.43 3.33", "Cl -4.23 0.48 3.32"], "nearest_atoms_of_the_slab": ["B 0.00 0.00 0.00", "B -2.50 4.33 -0.02", "B -5.00 0.00 -0.01", "N -1.25 3.61 -0.03", "N 0.00 1.44 -0.01", "N -5.00 1.44 -0.02", "N -1.25 -0.72 -0.01", "N -3.75 -0.72 -0.02", "N -3.75 3.61 -0.02", "B -3.75 2.17 -0.01", "B -2.50 0.00 -0.01", "B -1.25 2.17 -0.01", "N -2.50 1.44 0.00"]}}, "orbital_levels_from_the_vacuum_eV": {"about": "A thin slab's edges differ from a thick crystal's, and may be those of either face. An empty level within 1.2 eV of the vacuum is left out.", "r²SCAN+rVV10": {"clean_slab_over_the_whole_zone": {"highest_filled": -6.03}, "free_adsorbate": {"highest_filled": -8.6, "lowest_empty": -4.53}, "clean_slab_on_the_mesh": {"highest_filled": -6.44}, "with_the_adsorbate_on_the_mesh": {"highest_filled": -6.47, "lowest_empty": -4.54, "shares_of_those_on_the_adsorbate": [0.0, 0.99]}}, "HSE06": {"clean_slab_over_the_whole_zone": {"highest_filled": -6.57}, "free_adsorbate": {"highest_filled": -9.23, "lowest_empty": -4.11}, "clean_slab_on_the_mesh": {"highest_filled": -7.0}, "with_the_adsorbate_on_the_mesh": {"highest_filled": -7.05, "lowest_empty": -4.11, "shares_of_those_on_the_adsorbate": [0.0, 0.99]}}}, "runs_below": "They are those on the slab with its adsorbate, and any that ran out of memory. The references' had like inputs, and are left out with their warnings. The first steps were stopped after six on purpose, which the DFT code can call a failure.", "run_times": ["relaxations with a learned potential, and not DFT (55 atoms): 12 s on one shared H100.", "search for poses with the learned potential PET-MAD-S 1.6.0 and D3 (55 atoms): 557 s on 16 vCPUs (AMD EPYC).", "r²SCAN+rVV10 first steps from several poses in the DFT code, 3 runs (55 atoms): 97 to 228 s each on 8 vCPUs (AMD EPYC).", "r²SCAN+rVV10 relaxation, 4 runs (55 atoms): 17 to 25 s each on 8 vCPUs (AMD EPYC).", "r²SCAN+rVV10 forces at displaced structures, for vibrations, in the DFT code (55 atoms): 432 s on 8 vCPUs (AMD EPYC).", "r²SCAN+rVV10 single point, 2 runs (55 atoms): 105 to 117 s each on 8 vCPUs (AMD EPYC).", "rev-vdW-DF2 and RPBE single points (55 atoms): 22 s on 8 vCPUs (AMD EPYC).", "HSE06 single point (55 atoms): 11 s on one H200.", "ωB97M-V single point (55 atoms): 17 s on one H200."]}